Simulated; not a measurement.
{"formula": "Cu4Ag", "space_group": "Pmmn", "property": "optical response and colour of a metal", "method": {"name": "r²SCAN", "program": "dft", "known_error": "In our tests on 21 metals, its reflectance near 633 nm missed the measured one by 4 percentage points in the median, but by 19 to 28 in copper, TiN and AuAl₂, and in an earlier test by 38 in VN."}, "notes": ["The spectrum is that of independent particles, without local fields or spin–orbit coupling. The free electrons' damping isn't calculated, but taken as 0.1 eV. The transitions between bands are smeared by 0.1 eV, and their lifetimes, which would smooth peaks and dips, are left out.", "A reflectance is a flat surface's at normal incidence, and the colour is that of its mirror reflection in daylight. They and ε are means over polarisations. The film is free-standing and has that mean ε, and the sunlight is AM1.5G. The sphere is far smaller than the wavelength, and a value for a range is a mean over photon energy.", "r²SCAN puts the filled d bands of Cu and Ag too high, so any transitions from them begin too low, in a true metal by some tenths of an eV.", "The lowest plasmon is taken as the first energy at which ε₁ rises through zero with an ε₂ under 2, or under 5 if that zero is sharp."], "values": {"unscreened_plasma_energy_of_free_electrons_eV": 8.53, "least_unscreened_plasma_energy_over_polarisations_eV": 8.06, "polarisation_of_plasmon_and_onset": "none, as they are those of the mean ε", "lowest_plasmon_eV": null, "interband_onset_eV": null, "reflectance_percent": {"450 nm": 60, "550 nm": 68, "633 nm": 75, "650 nm": 78}, "permittivity_at_633_nm": {"ε1": -11, "ε2": 7.1}, "interband_ε2": {"0.5 eV": 30, "0.75 eV": 16, "1 eV": 5.3, "1.25 eV": 2.2, "1.5 eV": 1.6, "2 eV": 6.4, "3 eV": 5.8, "5 eV": 5.1}, "plasmonic_quality_−ε1/ε2_at_633_nm": 1.6, "colour_CIELAB": {"L*": 86, "a*": 2, "b*": 8, "C*": 8}, "sunlight_absorbed_by_an_opaque_piece_percent": 18, "daylight_through_a_10_nm_film_percent": 42, "width_of_hyperbolic_range_eV": 0.0, "absorption_of_a_small_sphere_in_water_um2_per_um3": {"400 to 700 nm": 29, "700 to 1350 nm": 1.2}, "mean_interband_ε2_from_800_to_2500_nm": 9.2}, "structure": {"origin_choice": 2, "cell": {"a": 2.706, "b": 3.312, "c": 14.164}, "sites": [["Cu", "2a", 0.25, 0.25, 0.0455], ["Cu", "2a", 0.25, 0.25, 0.2281], ["Cu", "2a", 0.25, 0.25, 0.6827], ["Cu", "2a", 0.25, 0.25, 0.8635], ["Ag", "2a", 0.25, 0.25, 0.4315]], "relaxed_in": "r²SCAN", "starting_structure": "a calculated one from the Open Quantum Materials Database"}, "ground_state": {"method": "r²SCAN", "program": "dft", "energy_above_hull_meV_per_atom": 54, "magnetic_order": "none"}, "notes_on_the_results": {"notes": ["The free electrons' plasma energy is 8.53 eV (8.7 along a, 8.8 along b and 8.1 along c). The mean ε₁ first rises through zero at 8.01 eV, but with an ε₂ of 2.4 that is too damped to count as a plasmon. With such a loss a zero counts only if its width is under a fifth of its energy, and this one's width is more than that energy. The mean ε has no plasmon up to 22 eV.", "Up to 8 eV, the mean ε₂ of the transitions between bands has local peaks of 7.1 at 2.2 eV and 6.0 at 4.3 eV. It is already over 1 at 0.3 eV, the lowest energy that is looked at, so no onset is given.", "At 633 nm, depending on the polarisation, it reflects 78% along a, 72% along b and 77% along c, a contrast of 6 points.", "The absorption of a small sphere of it in water has no strong, clear peak between 0.5 and 5 eV, but rises to 84 μm² per μm³ by 5 eV. The sphere's plasmon needs ε₁ near −3.5 and a small ε₂.", "From 7.86 eV to 8 eV, the highest that is looked at, ε₁ is negative for one polarisation and positive for another. But to count as hyperbolic it has to be larger in size than ε₂ in both, and no such range is 0.05 eV wide. Within that stretch it comes nearest at 7.99 eV, where ε is 0.11 + 2.5i along a, −0.21 + 2.4i along b and 0.06 + 2.3i along c."]}, "run_times": {"this_property": ["r²SCAN single point with independent-particle optics (10 atoms, 448 k-points, 112-point k-mesh for the optics, 141 bands, k·p interpolation between the k-points): 1.8 min on 4 vCPUs (AMD EPYC)."]}}